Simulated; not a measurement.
{"step": "SiH3Cl* → SiH3* + Cl*", "covered_by": "CO*, 10 in the cell, or 8.6 a nm²", "face": "NiSi(111)", "about": "Part of a network of reactions for the thermal atomic layer deposition of NiSi on itself. The slab was cut from the crystal at rev-vdW-DF2's lattice (a = 5.156, b = 3.364, c = 5.600 Å), and is 8.2 Å thick, with its lowest 57% of atoms held and Ni and Si outermost. In rev-vdW-DF2 it had the lowest surface energy, by only 1 to 3%, of 39 endings of 9 low-index faces that aren't polar, each in its smallest cell, at chemical potentials midway between those of the film's equilibria with its two neighbouring solids. In rev-vdW-DF2's tests of this slab with Cl, CO and an adatom, a finer k-mesh than the energies' moved an energy of adsorption by up to 0.01 eV (0.8%), a wider cell (where the site was the same) by 0.009 eV (0.7%), and more held layers by 0.03 eV (2.3%), where the percentages are of those energies' mean size.", "method": "Plane-wave PAW DFT in our DFT code. rev-vdW-DF2 made the structures and vibrations, from starts that learned potentials proposed, and r²SCAN+rVV10, optB88-vdW and RPBE are single points on those structures. optB88-vdW is close kin to rev-vdW-DF2, so their agreement shows little. RPBE has no dispersion, so it binds large fragments too weakly, to the slab and to each other. A star marks what is adsorbed. Energies are electronic, with no zero-point energy unless they say so. PET-MAD ran with D3 dispersion. The slab is Ni42Si48, with its lowest 51 atoms held, in a cell of 1.16 nm² by 25 Å, with a dipole correction. Its k-mesh is 2×2 shifted for structures and 3×3 shifted for energies, which are extrapolated from a Gaussian smearing of 0.2 eV. Each energy had a search for lower electronic states. rev-vdW-DF2's also tested for a magnet, and the other methods have spin only where it found one. In a bond or a structure the slab's atoms are marked (s) and the layer's (l), and z is from the slab's highest atom under the layer alone. Atoms count as bonded within 1.22 times the sum of their covalent radii plus 0.1 Å, and hollows of different stacking aren't told apart. Wavenumbers are with the slab held still, so by the reduced mass the stretch of a bond to one of its atoms is too low, by up to about half where that atom is much the lighter. The layer is held still too, so the stretch of a heavy atom's bond to one of its light atoms can be several times too low. The layer's copies are spectators, and whatever the equation names is added to them. Every structure has that same count, which stay whole on the slab but are arranged anew, and its energy is taken against the layer alone, as its own search arranged it, which needn't be the lowest way. What is added can squeeze the spectators into the rest of a small cell, which can cost more than on a wide face at this coverage. Only a metal atom that is added, bare or in a complex, may bond to spectators, and not if one of its ligands is their like. Any other bond to one counts as another species, and so as another step. Whether such a layer would form, or last at a process's temperature, isn't tested here. Each reactant and product is at its lowest found, in a cell of its own with the whole layer. But SiH3Cl* was sought by landing the free molecule, so a lower form may lie behind a barrier. A path may pass through such a form, and the values still count from the given one.", "the_layer_alone_in_rev-vdW-DF2": {"copies_by_their_bonds": {"C to 1 Ni": 6, "C to 2 Si": 2, "C to 1 Ni and 3 Si; O to 1 Si": 2}, "it_rebuilds_the_face": "It moves atoms of the slab by up to about 0.8 Å."}, "search": "The learned potential PET-MAD began 18 scans and 40 guesses with the bonds half made, tried tops in 112 further arrangements of the spectators, and refined the lowest. A further search put DFT's top on the clean face among the spectators. DFT tried only the lowest few paths, and a lower one may exist. Moves between sites, of the spectators too, are taken to be faster than the step.", "known_errors": ["Against 15 barriers of small molecules on Ru, Rh, Ir and NiAl, derived from measurements (three are those of functionals that match molecular beams, one of them RPBE), the mean absolute error was 0.41 eV (46% of the mean size) in rev-vdW-DF2, 0.50 (55%) in r²SCAN+rVV10, 0.35 (39%) in optB88-vdW and 0.16 (18%) in RPBE. On average rev-vdW-DF2 put the 7 from the gas 0.56 eV (77%) too low, the 5 splittings on the surface 0.29 eV (31%) too low and the 3 recombinations 0.28 eV (22%) too high. In rev-vdW-DF2, 29 differences between them of over 0.2 eV (0.87 on average) were 58% off, and 86% had the right sign. So rev-vdW-DF2 missed our pass mark (0.2 eV and 25%, with differences under 50% off and 85% right in sign). RPBE met it. Trends between faces are barely tested. No measured case had a halogen, a precursor or a large ligand, or was on Mo or a silicide.", "That check is of clean faces. Among spectators only two values were checked, water's binding among O on Ru and CO's barrier to burning among O on Rh (with 0.44 of a layer, against the measured 0.5), and the mean absolute error was 0.18 eV (20% of the mean size) in rev-vdW-DF2, 0.33 (37%) in r²SCAN+rVV10, 0.18 (21%) in optB88-vdW and 0.27 (30%) in RPBE. These are too few for a pass.", "A lower arrangement may exist. A fragment that is no step's reactant has seldom had such a start.", "Of 161 random states and tops on covered faces, a search twice as long from another seed found one lower by over 0.1 eV for 29 (18%), by 1.12 eV at most, and only a higher one for 25. It found one for 1 of the 2 that had none.", "In 14 random cases with no spin in the narrower cells, VASP's r²SCAN+rVV10 gave the saddles' heights over their two ends within 0.008 eV of this program's on average (1.0% of their mean size), and 0.04 eV at worst."], "outcome": "The top is a saddle that was converged on DFT's forces, with a negative curvature along its mode. DFT relaxations from its two sides gave the structures before and after it. Those could stop at 0.05 eV/Å, so either may be a shelf and no true minimum.", "top_above_the_reactants_eV": {"covered": {"rev-vdW-DF2": 2.05, "r²SCAN+rVV10": 2.31, "optB88-vdW": 2.08, "RPBE": 2.36, "range": "0.31 eV, 14% of their mean size (0.26 eV without RPBE)"}, "clean": {"r²SCAN+rVV10": 0.44, "optB88-vdW": 0.55, "RPBE": 0.61}}, "top_above_the_free_molecule_eV": {"covered": {"rev-vdW-DF2": 1.65, "r²SCAN+rVV10": 1.89, "optB88-vdW": 1.55, "RPBE": 2.75, "range": "1.20 eV, 61% of their mean size (0.34 eV without RPBE)", "signs": "agree"}, "clean": {"r²SCAN+rVV10": 0.08, "optB88-vdW": 0.14, "RPBE": 0.79}}, "top_above_the_products_eV": {"covered": {"rev-vdW-DF2": 2.46, "r²SCAN+rVV10": 2.63, "optB88-vdW": 2.4, "RPBE": 2.53, "range": "0.23 eV, 9% of their mean size (0.23 eV without RPBE)"}, "clean": {"r²SCAN+rVV10": 1.97, "optB88-vdW": 1.85, "RPBE": 1.88}}, "reaction_energy_eV": {"covered": {"rev-vdW-DF2": -0.41, "r²SCAN+rVV10": -0.31, "optB88-vdW": -0.32, "RPBE": -0.17, "range": "0.24 eV, 79% of their mean size (0.10 eV without RPBE)", "signs": "agree"}, "clean": {"rev-vdW-DF2": -1.33, "r²SCAN+rVV10": -1.53, "optB88-vdW": -1.3, "RPBE": -1.27}}, "rise_of_the_top_from_the_clean_face_eV": {"optB88-vdW": 1.41, "RPBE": 1.96, "signs": "agree"}, "rates": {"about": "By transition-state theory, at kT/h over the highest in free energy of the top and the two sides, with no tunnelling, diffusion or count of equivalent paths. Where two fragments meet, a constant is per site, and is to be multiplied by both coverages. The adsorbate's atoms vibrate harmonically on a rigid slab, with imaginary modes and those under 50 cm⁻¹ raised to that, which understates the entropy of what is loosely bound. They leave out the layer's own vibrations and the entropy of its arrangements.", "°C": [200, 300, 400], "forward": {"rev-vdW-DF2_zero_point_change_to_the_top_eV": -0.03, "rev-vdW-DF2_prefactor_over_the_top_at_300_°C_per_s": "2.7e+11", "log10_rate_constant_per_s": {"rev-vdW-DF2": [-10.1, -6.3, -3.7], "r²SCAN+rVV10": [-12.9, -8.6, -5.6], "optB88-vdW": [-10.4, -6.6, -3.9], "RPBE": [-13.3, -9.0, -6.0], "range": [3.2, 2.7, 2.3], "range_without_RPBE": [2.8, 2.3, 1.9]}}, "backward": {"rev-vdW-DF2_zero_point_change_to_the_top_eV": -0.02, "rev-vdW-DF2_prefactor_over_the_top_at_300_°C_per_s": "6.2e+12", "log10_rate_constant_per_s": {"rev-vdW-DF2": [-13.1, -8.6, -5.4], "r²SCAN+rVV10": [-15.0, -10.1, -6.7], "optB88-vdW": [-12.6, -8.1, -5.0], "RPBE": [-13.9, -9.2, -5.9], "range": [2.4, 2.0, 1.7], "range_without_RPBE": [2.4, 2.0, 1.7]}}, "from_the_gas": {"about": "Of an ideal gas that is trapped at every collision, and then either leaves or takes this step, on 15 sites a nm². It assumes a free way to where the path begins, which may be a ready hole in the layer, so the real chance may be orders of magnitude lower.", "collisions_per_site_and_s_at_10_Pa": [9900.0, 9000.0, 8300.0], "log10_chance_per_collision_if_the_way_in_is_free": {"rev-vdW-DF2": [-21.8, -18.6, -16.2], "r²SCAN+rVV10": [-24.3, -20.6, -18.0], "optB88-vdW": [-20.7, -17.6, -15.5], "RPBE": [-33.5, -28.2, -24.4], "range": [12.8, 10.6, 8.9], "range_without_RPBE": [3.6, 3.0, 2.5]}}}, "in_rev-vdW-DF2": {"apart": {"SiH3Cl*": "it lies clear of the slab", "Cl*": "Cl to 1 Si", "SiH3*": "Si to 1 Si"}, "along_the_path": {"before": {"eV_against_the_top_on_the_structures_mesh": -0.7, "parting_Si1–Cl5_Å": 2.06, "bonded": "it lies clear of the slab"}, "top": {"eV_against_the_top_on_the_structures_mesh": 0.0, "parting_Si1–Cl5_Å": 2.33, "bonded": "Si to 1 Si; Cl to 1 Si"}, "after": {"eV_against_the_top_on_the_structures_mesh": -1.62, "parting_Si1–Cl5_Å": 3.23, "bonded": "Si to 1 Si; Cl to 1 Si"}}, "at_the_top": {"bonds_to_the_slab_Å": {"Si1–Si(s)": [2.92], "Cl5–Si(s)": [2.28]}, "own_bonds_Å": {"Si1–H2": 1.49, "Si1–H3": 1.48, "Si1–H4": 1.5, "Si1–Cl5": 2.33}, "bader_charge_e": -0.18, "bader_charges_e": {"Si1": 2.38, "H2": -0.62, "H3": -0.61, "H4": -0.62, "Cl5": -0.7}, "work_function_eV": {"the_layer_alone": 5.61, "with_it": 5.3}, "wavenumbers_cm-1": "233i 104 112 132 161 206 238 475 532 772 885 985 2126 2145 2227", "to_the_nearest_spectators_Å": ["H2–C(l) 2.34", "H3–O(l) 2.40", "Cl5–C(l) 3.13"], "structure_Å": "Si1 0.00 0.00 2.50; H2 -1.21 0.58 1.86; H3 1.14 0.87 2.88; H4 -0.46 -0.61 3.78; Cl5 0.28 -2.24 1.92; Si(s) 0.94 0.55 -0.22; Si(s) 0.94 -2.71 -0.21; C(l) -3.15 1.88 1.76; O(l) 3.23 2.04 2.75; C(l) 3.16 -1.27 1.17"}}, "notes": ["In RPBE the reactant lies above the free molecule at this structure, so barriers and rates from that state mean little there."], "notes_on_the_results": {"doubts": ["SiH3Cl*, with the layer, moves an atom of the slab by about 0.89 Å, so it doesn't simply lie on the face as that was cut.", "Cl*, with the layer, moves an atom of the slab by about 0.79 Å, so it doesn't simply lie on the face as that was cut.", "SiH3*, with the layer, moves an atom of the slab by about 0.78 Å, so it doesn't simply lie on the face as that was cut.", "The top, with the layer, moves an atom of the slab by about 0.83 Å, so it doesn't simply lie on the face as that was cut."]}, "run_times": ["a search for a fragment's layers with the learned potential PET-MAD (132 atoms): 4,384 s on 16 vCPUs (AMD EPYC).", "anneals by molecular dynamics, and relaxations with a learned potential, and not DFT (110 atoms): 133 s on one shared H100.", "relaxations with a learned potential, and not DFT (110 atoms): 2 s on one shared H100.", "rev-vdW-DF2 relaxation of a slab in our DFT code, 5 runs (110 atoms): 96 to 411 s each on 16 vCPUs (AMD EPYC, Intel Xeon).", "rev-vdW-DF2 single point on a slab in our DFT code, with a search for lower electronic states, 3 runs (110 to 115 atoms): 34 to 464 s each on 16 vCPUs (AMD EPYC, Intel Xeon).", "a search for a fragment's poses with the learned potential PET-MAD (95 atoms): 294 s on 16 vCPUs (AMD EPYC).", "a search for a step's saddles with the learned potential PET-MAD, 3 runs (95 to 115 atoms): 1,365 to 2,672 s each on 16 vCPUs (AMD EPYC, Intel Xeon).", "a search for a fragment's poses among spectators with the learned potential PET-MAD (115 atoms): 915 s on 16 vCPUs (Intel Xeon).", "rev-vdW-DF2 search for a saddle and its ends in our DFT code, with the learned potential PET-MAD choosing the steps (115 atoms): 598 s on 16 vCPUs (AMD EPYC).", "r²SCAN+rVV10 single point on a slab in our DFT code, with a search for lower electronic states, 2 runs (110 to 115 atoms): 155 to 182 s each on 16 vCPUs (AMD EPYC).", "optB88-vdW single point on a slab in our DFT code, with a search for lower electronic states, 2 runs (110 to 115 atoms): 74 to 83 s each on 16 vCPUs (AMD EPYC).", "RPBE single point on a slab in our DFT code, with a search for lower electronic states, 2 runs (110 to 115 atoms): 45 to 61 s each on 16 vCPUs (AMD EPYC, Intel Xeon).", "rev-vdW-DF2 force constants of an adsorbate by finite differences in our DFT code (115 atoms): 604 s on 16 vCPUs (Intel Xeon)."]}